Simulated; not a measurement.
{"formula": "PdP2O6", "space_group": "C2/c", "property": "point defect", "of": {"defect": "Pd vacancy"}, "method": {"name": "HSE06 supercell at one k-point, with the atoms held where r²SCAN left them after a search in PBEsol, and corrected for its size", "program": "VASP 6.6.1, with our DFT code for the band gap and the permittivities, and pydefect 0.10.1 for the correction", "known_error": "This sort of defect wasn't checked systematically, but donors' levels deeper than 0.1 eV were 0.3 eV from measured ones on average, and anion vacancies' 0.5 eV; it binds localised holes less deeply than our study in r²SCAN, by up to 2 eV in the widest gaps."}, "notes": ["Charges from +2 to −2 were calculated, in a supercell of 90 atoms whose images lie 10.5 Å apart. There, at one mean-value k-point, away from Γ, VASP relaxed 19 defect structures with PBEsol, and then, with r²SCAN, the best at each charge that the defect held. A relaxation stops, often at its first step in the second functional, once it is predicted to gain under 4 meV more in the first or 8 meV in the second, and that gain is counted. One that runs out of steps may have up to 50 meV left. The size correction (after Kumagai and Oba) uses a static permittivity of 3.9 to 5.5 by axis.", "The remaining notes are on the crystal's structure and ground state.", "In our tests on compounds of Rh, Ir, Pd, Pt or Au with oxygen or a halogen, the gap in r²SCAN was typically 30 to 50% narrower than HSE06's, which may itself be too wide."], "caution": "Some of these results are doubtful; see the notes after them.", "structure": {"cell": {"a": 8.902, "b": 12.071, "c": 4.596, "beta": 96.81}, "sites": [["Pd", "4e", 0, 0.2265, 0.25], ["P", "8f", 0.2315, 0.4235, 0.4433], ["O", "8f", 0.1053, 0.107, 0.4964], ["O", "8f", 0.1127, 0.3419, 0.5023], ["O", "8f", 0.1995, 0.4648, 0.1139]], "relaxed_in": "r²SCAN", "starting_structure": "a calculated one from the Alexandria database"}, "values": {"host_band_gap_eV": 3.9, "stable_charges": [0, -1, -2], "transition_levels": [{"charges": "0/-1", "above_valence_band_eV": 1.25, "below_conduction_band_eV": 2.65}, {"charges": "-1/-2", "above_valence_band_eV": 1.31, "below_conduction_band_eV": 2.59}]}, "ground_state": {"method": "r²SCAN", "program": "our DFT code", "energy_above_hull_meV_per_atom": 29, "magnetic_order": "none"}, "notes_on_the_results": {"notes": ["The perfect crystal gains by a distortion that a defect or a carrier set off in another calculation, so it is probably unstable at 0 K, and these numbers are for the undistorted form.", "VASP then ran HSE06 on three of the defect's structures and on the perfect cell, with the atoms held. Those are the states that were stable in r²SCAN or might become so, and the hybrid hasn't tested any other charge. The valence-band top is the perfect cell's highest level, moved by r²SCAN's step from its k-point to the true top, and the gap of 3.9 eV is HSE06's by our DFT code.", "As the Fermi level rises through the gap, the defect's charge goes from 0 to −1, then −2. (0/−1) lies 1.25 eV above the valence-band top and 2.65 eV below the conduction-band bottom. (−1/−2) lies 1.31 eV above the valence-band top and 2.59 eV below the conduction-band bottom. No positive state was found to be stable in the gap.", "Counting from the valence-band top, the study from r²SCAN's energies, in the same gap, has (0/−1) unsettled at 0.34 eV; (−1/−2) at 1.89 eV. That study's energy at a charge of −1 isn't plain r²SCAN's, whose self-interaction tends to spread a carrier. The trapped hole's energy is taken from its orbital, as calculated in the same structure without that carrier.", "At a charge of −2, its 4 nearest O (at first 2.00 Å away) move about 0.1 Å outwards. At a charge of −1, with one unpaired electron and 65% of the atoms' spin on one O, its 4 nearest O (at first 2.00 Å away) move about 0.05 Å outwards. At a charge of 0, its 4 nearest O (at first 2.00 Å away) move by up to 0.2 Å inwards, and two O have formed a bond of 1.45 Å.", "With self-interaction taken out, the study in r²SCAN traps a hole 1.89 eV from the valence-band top, at a charge of −1. Methods can differ by half an eV or more on such a carrier, even on one structure.", "At a charge of +2 and 0 at least one starting structure didn't settle, or rearranged the whole cell, and is left out. At a charge of 0 or above, the vacancy's holes can bond the anions around it in many ways. So further starting structures brought those anions together, or moved one towards the empty site. The most promising new structures, if any, were also relaxed in r²SCAN, and count where it finds them clearly lower. A still lower one isn't ruled out.", "The charge −1 is stable by only 0.03 eV, which is within this method's error, so it may not be stable at all. In such a compound of Pd, HSE06's gap may be too wide as well as too narrow, and the levels' depths err with it.", "The remaining notes are on the crystal's structure and ground state.", "The crystal lies 29 meV per atom above another structure of this formula, a measured one (COD 1530535) in space group Pmna."]}, "run_times": {"this_property": ["Our DFT code, r²SCAN single point (18 atoms, 45 k-points): 13 s on 4 vCPUs (Intel Xeon).", "Our DFT code, HSE06 single point with band energies (18 atoms, 45 k-points, bands at 3 k-points): 1.9 min on 16 vCPUs (Intel Xeon).", "Our DFT code, r²SCAN single point with band energies (18 atoms, 96 k-points, bands at 4 k-points): 18 s on 4 vCPUs (Intel Xeon).", "Our DFT code, r²SCAN DFPT Γ-point phonons, permittivity and Born charges with their ground state (18 atoms, 72 k-points, further k-points of its own for the field's response): 89 s on 16 vCPUs (Intel Xeon).", "pydefect, finite-size charge corrections, 19 runs: 2 to 7 s each on 4 vCPUs, summing to 51 s.", "Its runs, timed or not, include those on the perfect crystal, and the semilocal search for the defect's structures."]}}